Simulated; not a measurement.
{"title": "The residual resistivity of TiC (rock salt) with vacancies on sites of C, 2.9 for each 100 of all its sites, which is 6% of its C sites", "composition, at.%": {"Ti": 51.5, "C": 48.5}, "the perfect crystal": "TiC (rock salt), Fm-3m (225)", "series": ["The residual resistivity of TiC (rock salt) with vacancies on sites of C", "The residual resistivity of TiC (rock salt) with defects, about 3 for each 100 of all the crystal's sites", "The residual resistivity of carbides with vacancies on sites of C, about 3 for each 100 of all the crystal's sites"], "method": "The Kubo–Greenwood formula, summed by our own script on the levels and velocities of plane-wave PAW DFT in VASP 6.6.1, in r²SCAN, PBEsol and LDA, all on structures that PBEsol relaxed at 520 eV on 2×2×2 k-points. Each method has one self-consistent run on each cell, on 8 other inequivalent k-points, at 400 eV, with a Gaussian smearing of 0.1 eV and the PBE PAW datasets C and Ti_pv. The runs have no spin, and no moments were tried. A periodic cell conducts perfectly by itself, so each one's conductivity, as a mean over directions, was summed with an added scattering rate η of 0.1 to 0.5 eV (a Lorentzian's half width), and fitted to 1/(ρ + aη) + cη. The result is the cells' mean ρ, and the extrapolation is our own. The atoms are at rest, so it leaves out phonons, as well as grain boundaries, surfaces, spin–orbit coupling and localisation beyond the cell.", "structures found by": "Three supercells of different shapes each had 104 Ti and 104 C sites. In each, 6 random C atoms were taken out. Each cell was shaken and relaxed on the learned potential PET-MAD, and PBEsol then relaxed its atoms and its cell. The disorder is frozen in, and wasn't annealed. We didn't calculate whether the crystal would hold so much, or would hold it in this form, so a real film may instead have other defects, clusters or a second phase.", "our tests": "We compared about 680 of our results with about 3 defects for each 100 sites, in PBEsol, with the dilute limit by another method and program, which they needn't match exactly. In hosts with ample carriers, about 530 defects with no spin gave a median of 0.99 times that limit, with four fifths between 0.78 and 1.22 times, and all between 0.3 and 2.5. Another 70 weak scatterers, whose limit is under 5 µΩ·cm, gave 0.8 to 2.3 times, and 34 that were run with spin 0.2 to 1.9. In semimetals and other hosts with few carriers, 46 gave 0.1 to 3.3 times. That leaves out the cases that we call unresolved and ten whose guests lay in another place, and no larger amount was compared. The functionals share these errors, so their spread is no bound on them.", "lab check": "This method narrowly passed its lab check on crystals. r²SCAN (or PBEsol, for three with moments) was off by a factor of 1.32 on average, where our limit for passing is 1.35, against the measured residual resistivities of 21 crystals with 2 to 26% of vacancies or solutes. It gave 0.6 to 1.3 times the measured value, but 3.5 times for one nitride whose perfect crystal is unstable. It put in the right order all ten pairs that differ only in amount, and whose measured values differ by over 20%. None had interstitials or exchanged atoms, and none was of NiAl, TiN, Ru, Mo, Rh or Ir.", "doubts": ["Some of these results are doubtful; see the notes after them."], "results": {"r²SCAN": {"the residual resistivity, in µΩ·cm": 177, "the same from each cell alone, µΩ·cm": [161, 224, 144], "the same from η of 0.2 to 0.6 eV, µΩ·cm": 200, "the same for the perfect crystal, which should give zero, µΩ·cm": 3.3, "states at the Fermi level, per eV and atom": 0.15, "the perfect crystal's states there": 0.14}, "PBEsol": {"the residual resistivity, in µΩ·cm": 172, "the same from each cell alone, µΩ·cm": [164, 211, 141], "the same from η of 0.2 to 0.6 eV, µΩ·cm": 192, "the same for the perfect crystal, which should give zero, µΩ·cm": 7.7, "states at the Fermi level, per eV and atom": 0.17, "the perfect crystal's states there": 0.15}, "LDA": {"the residual resistivity, in µΩ·cm": 173, "the same from each cell alone, µΩ·cm": [163, 211, 143], "the same from η of 0.2 to 0.6 eV, µΩ·cm": 192, "the same for the perfect crystal, which should give zero, µΩ·cm": 8.7, "states at the Fermi level, per eV and atom": 0.17, "the perfect crystal's states there": 0.15}}, "the methods' range, as % of their mean": 3, "the resistivity over the number of defects for each 100 of all the sites, µΩ·cm": {"r²SCAN": 61, "PBEsol": 60, "LDA": 60}, "each element's rough share of the states at the Fermi level within the atoms' spheres, in r²SCAN, %": {"Ti": 80, "C": 20}, "the relaxed cells, in PBEsol": {"density, g/cm³": 4.95, "the perfect crystal's density, g/cm³": 5.01, "swelling over the perfect crystal with as many sites, % by volume (unsure by 0.5 points or more)": 0.2, "the largest principal strain of any cell against the perfect crystal, at equal volumes, % (unsure by up to 2 points)": 0.1, "rms move of the atoms from their sites, Å": 0.04, "shortest and typical distance from an atom of the first element to the nearest of the second, Å": {"C–C": [2.99, 3.02], "C–Ti": [2.02, 2.12], "Ti–Ti": [2.92, 2.98]}}, "the first cell": {"vectors, Å": [[6.447, -8.596, 6.45], [-10.748, -6.45, -0.001], [4.299, -6.45, -10.755]], "atoms, Å": [["C", -2.13, -17.19, -4.31], ["C", -2.16, -8.61, -8.61], ["C", 6.45, -15.05, -2.16], ["C", 8.6, -12.9, -2.14], ["C", 0.02, -17.18, -2.2], ["C", 2.13, -10.75, -6.45], ["C", 4.3, -8.6, -6.45], ["C", -4.29, -12.88, -6.45], ["C", 2.14, -12.92, -4.29], ["C", 4.29, -10.75, -4.3], ["C", -4.29, -15.05, -4.31], ["C", 2.13, -15.05, -2.18], ["C", 4.29, -12.9, -2.13], ["C", 6.45, -10.75, -2.15], ["C", -2.14, -15.05, -2.17], ["C", -4.28, -8.6, -6.47], ["C", 4.29, -15.05, 0.0], ["C", 6.44, -12.89, 0.01], ["C", -2.15, -17.21, 0.01], ["C", -0.01, -8.61, -6.46], ["C", 2.15, -6.44, -6.44], ["C", -6.44, -10.75, -6.45], ["C", -2.14, -12.9, -4.31], ["C", -0.02, -10.76, -4.32], ["C", 2.15, -8.59, -4.31], ["C", 4.28, -6.43, -4.29], ["C", -4.31, -10.74, -4.32], ["C", 0.01, -12.91, -2.15], ["C", 2.14, -10.76, -2.14], ["C", 4.3, -8.58, -2.14], ["C", -4.31, -12.9, -2.14], ["C", 0.01, -15.03, -0.02], ["C", 4.28, -10.74, 0.0], ["C", -4.31, -15.03, 0.0], ["C", -4.3, -6.43, -4.32], ["C", 4.3, -12.89, 2.14], ["C", 6.46, -10.76, 2.15], ["C", -2.15, -15.06, 2.15], ["C", -2.15, -8.61, -4.32], ["C", 0.02, -6.43, -4.3], ["C", -6.46, -8.61, -4.3], ["C", -2.15, -10.75, -2.17], ["C", 0.0, -8.6, -2.15], ["C", 2.16, -6.44, -2.15], ["C", -6.46, -10.76, -2.15], ["C", -2.15, -12.9, 0.0], ["C", 0.01, -10.76, 0.0], ["C", 2.16, -8.61, 0.0], ["C", -4.31, -10.76, 0.0], ["C", 0.01, -12.9, 2.13], ["C", 2.15, -10.76, 2.14], ["C", 4.3, -8.59, 2.13], ["C", -4.31, -12.9, 2.14], ["C", -6.45, -6.45, -2.15], ["C", 2.15, -12.9, 4.29], ["C", 4.3, -10.74, 4.3], ["C", -4.3, -15.05, 4.3], ["C", -4.3, -8.59, -2.15], ["C", -2.15, -6.45, -2.15], ["C", 0.01, -4.3, -2.16], ["C", -8.6, -8.61, -2.17], ["C", -2.15, -8.6, 0.0], ["C", 0.02, -6.45, 0.0], ["C", 2.16, -4.31, -0.01], ["C", -6.45, -8.61, 0.0], ["C", -2.15, -10.75, 2.16], ["C", -0.01, -8.6, 2.15], ["C", 2.16, -6.45, 2.13], ["C", -6.45, -10.76, 2.14], ["C", -2.15, -12.89, 4.31], ["C", -0.01, -10.75, 4.32], ["C", 2.15, -8.6, 4.3], ["C", 4.3, -6.45, 4.28], ["C", 0.02, -17.18, -6.42], ["C", -6.47, -4.28, 0.01], ["C", 6.43, -17.2, -4.31], ["C", 8.6, -15.05, -4.31], ["C", 0.0, -19.32, -4.31], ["C", -4.3, -6.45, 0.0], ["C", -2.15, -4.3, 0.0], ["C", 0.01, -2.15, 0.0], ["C", -8.6, -6.44, 0.0], ["C", -4.3, -8.6, 2.17], ["C", -2.15, -6.45, 2.15], ["C", 0.0, -4.3, 2.15], ["C", -4.3, -15.05, -8.6], ["C", 2.13, -15.06, -6.42], ["C", 4.3, -12.9, -6.45], ["C", 6.45, -10.75, -6.45], ["C", -2.13, -15.04, -6.44], ["C", 4.27, -15.05, -4.3], ["C", 6.45, -12.9, -4.3], ["C", -2.15, -12.89, -8.59], ["C", -0.01, -10.75, -8.59], ["C", 2.15, -8.6, -8.6], ["C", 4.3, -6.45, -8.61], ["C", -4.29, -10.74, -8.61], ["C", -0.01, -12.9, -6.44], ["Ti", 6.44, -12.9, -6.44], ["Ti", 2.14, -19.45, -4.32], ["Ti", 4.4, -17.19, -4.32], ["Ti", 6.47, -15.04, -4.3], ["Ti", 8.58, -12.92, -4.31], ["Ti", -0.01, -12.88, -8.61], ["Ti", 2.16, -10.75, -8.61], ["Ti", 4.3, -8.6, -8.61], ["Ti", -2.16, -17.19, -6.45], ["Ti", 0.02, -15.07, -6.55], ["Ti", 2.15, -12.91, -6.46], ["Ti", 4.31, -10.75, -6.46], ["Ti", -0.09, -17.28, -4.31], ["Ti", 2.25, -14.98, -4.31], ["Ti", 4.32, -12.88, -4.32], ["Ti", 6.43, -10.75, -4.3], ["Ti", 0.0, -19.35, -2.17], ["Ti", 2.15, -17.2, -2.06], ["Ti", 4.3, -15.03, -2.15], ["Ti", 6.45, -12.89, -2.17], ["Ti", -4.29, -12.9, -8.59], ["Ti", -2.16, -10.74, -8.71], ["Ti", 0.01, -8.6, -8.59], ["Ti", 2.15, -6.46, -8.62], ["Ti", -4.32, -15.06, -6.46], ["Ti", -2.14, -13.0, -6.45], ["Ti", 0.1, -10.73, -6.47], ["Ti", 2.16, -8.6, -6.47], ["Ti", 4.28, -6.45, -6.46], ["Ti", -2.26, -15.06, -4.29], ["Ti", -0.03, -12.78, -4.33], ["Ti", 2.17, -10.73, -4.3], ["Ti", 4.3, -8.61, -4.32], ["Ti", -2.16, -17.18, -2.16], ["Ti", 0.02, -15.05, -2.05], ["Ti", 2.13, -12.9, -2.25], ["Ti", 4.29, -10.77, -2.15], ["Ti", -0.03, -17.21, 0.03], ["Ti", 2.15, -15.12, 0.02], ["Ti", 4.38, -12.9, -0.02], ["Ti", 6.47, -10.76, 0.01], ["Ti", -4.38, -10.76, -6.45], ["Ti", -2.12, -8.51, -6.44], ["Ti", 0.03, -6.44, -6.45], ["Ti", 2.15, -4.3, -6.55], ["Ti", -4.29, -12.89, -4.33], ["Ti", -2.16, -10.73, -4.2], ["Ti", -0.02, -8.6, -4.3], ["Ti", 2.13, -6.55, -4.32], ["Ti", -4.33, -15.04, -2.14], ["Ti", -2.14, -12.92, -2.17], ["Ti", 0.01, -10.74, -2.12], ["Ti", 2.15, -8.59, -2.14], ["Ti", 4.29, -6.44, -2.26], ["Ti", -2.16, -15.05, 0.0], ["Ti", -0.09, -12.89, 0.01], ["Ti", 2.14, -10.67, 0.0], ["Ti", 4.3, -8.68, 0.0], ["Ti", -2.15, -17.1, 2.15], ["Ti", 0.01, -15.02, 2.15], ["Ti", 2.14, -12.89, 2.25], ["Ti", 4.28, -10.76, 2.15], ["Ti", -6.37, -10.73, -4.3], ["Ti", -4.28, -8.61, -4.29], ["Ti", -2.17, -6.44, -4.3], ["Ti", -0.08, -4.3, -4.29], ["Ti", -4.31, -10.76, -2.12], ["Ti", -2.15, -8.59, -2.14], ["Ti", -0.01, -6.44, -2.17], ["Ti", 2.16, -4.31, -2.04], ["Ti", -4.22, -12.9, -0.01], ["Ti", -2.15, -10.73, 0.0], ["Ti", -0.02, -8.59, 0.0], ["Ti", 2.05, -6.45, 0.01], ["Ti", -4.32, -15.03, 2.14], ["Ti", -2.15, -12.89, 2.15], ["Ti", 0.01, -10.75, 2.13], ["Ti", 2.15, -8.58, 2.15], ["Ti", 4.3, -6.44, 2.25], ["Ti", -2.15, -15.05, 4.3], ["Ti", -0.02, -12.89, 4.31], ["Ti", 2.17, -10.73, 4.3], ["Ti", 4.3, -8.61, 4.31], ["Ti", -6.46, -8.59, -2.17], ["Ti", -4.3, -6.46, -2.14], ["Ti", -2.15, -4.3, -2.13], ["Ti", 0.01, -2.16, -2.16], ["Ti", -6.44, -10.65, 0.01], ["Ti", -4.29, -8.59, -0.01], ["Ti", -2.16, -6.44, 0.0], ["Ti", -0.02, -4.29, 0.01], ["Ti", -4.32, -10.76, 2.12], ["Ti", -2.14, -8.59, 2.12], ["Ti", -0.02, -6.45, 2.16], ["Ti", 2.16, -4.31, 2.16], ["Ti", -4.29, -12.91, 4.3], ["Ti", -2.15, -10.74, 4.2], ["Ti", 0.01, -8.61, 4.29], ["Ti", -8.61, -8.59, 0.01], ["Ti", -6.44, -6.46, -0.02], ["Ti", -4.28, -4.31, 0.0], ["Ti", -2.14, -2.16, 0.0], ["Ti", -0.01, -0.03, 0.0], ["Ti", -6.46, -8.6, 2.14]]}, "notes_on_the_results": {"doubts": ["In r²SCAN the cells have so few levels near the Fermi level that the extrapolation is doubtful."]}, "run_times": ["relaxations with the learned potential PET-MAD, and not DFT, 4 runs (202 to 208 atoms): 18 to 36 s each on 4 vCPUs (AMD EPYC, Intel Xeon).", "PBEsol relaxation, in VASP, 8 runs (202 to 208 atoms): 346 to 2,791 s each on 32 vCPUs (AMD EPYC).", "r²SCAN single point with optical matrix elements, in VASP, 6 runs (202 to 208 atoms): 1,437 to 3,241 s each on 32 vCPUs (AMD EPYC, Intel Xeon).", "PBEsol single point with optical matrix elements, in VASP, 6 runs (202 to 208 atoms): 1,288 to 2,155 s each on 32 vCPUs (AMD EPYC, Intel Xeon).", "LDA single point with optical matrix elements, in VASP, 6 runs (202 to 208 atoms): 1,264 to 1,783 s each on 32 vCPUs (AMD EPYC, Intel Xeon)."]}